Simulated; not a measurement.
{"formula": "Pb5ZrTi4O15", "space_group": "Cmm2", "property": "point defect", "of": {"defect": "Mn on Zr's site"}, "method": {"name": "r²SCAN supercell at one k-point, searched from several starting structures in PBEsol, corrected for its size, and set against HSE06's band edges", "program": "VASP 6.6.1, with our DFT code for the band edges and the permittivity, and pydefect 0.10.1 for the correction", "known_error": "Twenty-nine levels of Ti to Cu, nearly all in tetrahedral semiconductors, were 0.2 eV from measured ones on average, but both in gaps of over 3.5 eV were 0.8 too high; formation energies were 0.5 eV off for Schottky and Frenkel pairs, nearly all in halides, and a like calculation of neutral oxygen vacancies was 0.8 eV off."}, "notes": ["Charges from +3 to −3 were calculated, in a supercell of 100 atoms whose images lie 10.4 Å apart. There, at one mean-value k-point, away from Γ, VASP relaxed 38 defect structures with PBEsol, and then, with r²SCAN, the best at each charge that the defect held. A relaxation stops, often at its first step in the second functional, once it is predicted to gain under 4 meV more in the first or 8 meV in the second, and that gain is counted. One that runs out of steps may have up to 50 meV left. The size correction (after Kumagai and Oba) uses a static permittivity of 19 to 84 by axis.", "The band edges are HSE06's, by our DFT code, 3.2 eV apart. Aligned by the mean electrostatic potential, HSE06's valence-band top lies 0.38 eV below r²SCAN's, and its conduction-band bottom 0.53 eV above r²SCAN's, whose gap is 2.29 eV with the supercell's settings. These values leave out spin–orbit coupling, which narrows the ground state's gap by 0.03 eV. Unless it is said below, a deep level stays put while those edges move, so its depth changes by that edge's shift.", "Only the nearest neighbours are listed, so longer bonds may be left out.", "The remaining notes are on the crystal's structure and ground state.", "The gap in r²SCAN is typically 20 to 30% too narrow, by our tests."], "caution": "Some of these results are doubtful; see the notes after them.", "structure": {"cell": {"a": 5.526, "b": 27.645, "c": 4.381}, "sites": [["Pb", "2a", 0, 0, 0], ["Pb", "4e", 0, 0.2004, -0.0056], ["Pb", "4e", 0, 0.3974, 0.9962], ["Zr", "2b", 0, 0.5, 0.4433], ["Ti", "4e", 0, 0.1025, 0.4478], ["Ti", "4e", 0, 0.2991, 0.4461], ["O", "2b", 0, 0.5, 0.8924], ["O", "4c", 0.25, 0.25, 0.3507], ["O", "4e", 0, 0.103, 0.8459], ["O", "4e", 0, 0.2997, 0.8443], ["O", "8f", 0.2403, 0.0529, 0.3517], ["O", "8f", 0.2484, 0.3485, 0.3477]], "relaxed_in": "r²SCAN", "starting_structure": "a calculated one from the Materials Project"}, "values": {"stable_charges": null, "transition_levels": null, "formation_energy_with_fermi_level_at_valence_band_top_eV": null, "formation_energy_with_fermi_level_in_mid_gap_eV": null}, "ground_state": {"method": "r²SCAN", "program": "our DFT code", "energy_above_hull_meV_per_atom": 10, "magnetic_order": "none"}, "notes_on_the_results": {"notes": ["The defect's levels aren't settled, since at a charge of −2 and −3 a run didn't finish or didn't settle.", "The study goes on without counting those runs of the defect, so none of the numbers below is settled. That leaves no calculated state at a charge of −2, though one there may be stable. It may lie far lower, so any formation energy below may be far too high, and any charge beyond those that were calculated is a guess. As the Fermi level rises through the gap, the defect's charge goes from +1 to 0, then −1. (+1/0) lies 0.02 eV above the valence-band top and 3.19 eV below the conduction-band bottom. (0/−1) lies 1.65 eV above the valence-band top and 1.56 eV below the conduction-band bottom.", "At a charge of +1, with two unpaired electrons and 81% of the atoms' spin on one Mn, it has 5 O at 1.71 to 1.93 Å, where Zr had 5 O at 1.97 to 2.09 Å. At a charge of 0, with three unpaired electrons and 94% of the atoms' spin on one Mn, it has 5 O at 1.77 to 1.94 Å, where Zr had 5 O at 1.97 to 2.09 Å. At a charge of −1, with four unpaired electrons and 93% of the atoms' spin on one Mn, it has 5 O at 1.81 to 2.07 Å, where Zr had 5 O at 1.97 to 2.09 Å.", "Formation energy, not settled: 0.59 eV with the Fermi level in mid-gap (0.58 eV at the valence-band top and −0.97 eV at the conduction-band bottom), under the conditions of growth that favour the defect most, with chemical potentials, counted from the elements at 0 K, of −4.15 eV for Mn and −9.03 eV for Zr, in equilibrium with solid PbO from the Materials Project, solid ZrO₂ from the Materials Project and solid PbMnO₃ from Alexandria. Where the energy is below zero, the defect would form until it had moved the Fermi level. These energies put the crystal 10 meV per atom above its competing phases of other formulas, which is within the functional's error, so it is taken as level with them, which narrows the chemical potentials' range or fixes them.", "At a charge of −1 the defect can capture a hole from the valence-band top, which frees 1.65 eV. Its luminescence isn't settled, since its levels aren't, so these numbers are only for information. The atoms then move, by 2.0 amu^½ Å in mass-weighted distance, and give 0.99 eV to phonons, so the emission peaks at 0.65 eV. Of that relaxation, 0.23 eV is the correction for the cell's size, mostly for the ions' polarisation beyond it. The motion and its forces are only those within the cell. By the forces that set off that motion, the phonons' mean energy is 69 meV, and so the Huang–Rhys factor is 14. That makes the band 0.62 eV wide at half its height in the cold, and 0.66 eV at 300 K. The two states' parabolas cross 0.11 eV up, which is the classical barrier to capture without light. Any error in HSE06's gap passes into these energies.", "At a charge of −2 and −3 at least one starting structure didn't settle, or rearranged the whole cell, and is left out. Where Mn has a partly filled d or f shell, its levels are less sure, since r²SCAN misplaces such a shell. At a charge of −3 a state with two unpaired electrons lay lowest in PBEsol, but had some of its charge in a band. So the one that was kept, with no unpaired electrons, may be an excited state, and that charge more stable than it seems. (+1/0) lies inside r²SCAN's own valence band, and is in the gap only if it really stays put while that edge moves to HSE06's."]}, "run_times": {"this_property": ["Our DFT code, r²SCAN single point (25 atoms, 30 k-points): 22 s on 4 vCPUs (AMD EPYC).", "Our DFT code, HSE06 single point with band energies (25 atoms, 30 k-points, bands at 4 k-points): 4.1 min on 16 vCPUs (AMD EPYC).", "Our DFT code, r²SCAN single point with band energies (25 atoms, 72 k-points, bands at 4 k-points): 44 s on 4 vCPUs (AMD EPYC).", "Our DFT code, r²SCAN DFPT Γ-point phonons, permittivity and Born charges with their ground state (25 atoms, 30 k-points, further k-points of its own for the field's response): 2.4 min on 16 vCPUs (AMD EPYC).", "Our DFT code, r²SCAN DFPT Γ-point phonons with their ground state (25 atoms, 100 k-points): 3.1 min on 16 vCPUs (AMD EPYC).", "pydefect, finite-size charge corrections, 40 runs: 2 to 3 s each on 4 vCPUs, summing to 1.7 min.", "Its runs, timed or not, include those on the perfect crystal, and any on an element, but not those behind its hull of competing phases."]}}